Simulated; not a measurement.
{"formula": "Pd2TaIn", "space_group": "P4/mmm", "property": "Bader charges", "method": {"name": "r²SCAN, with Bader's analysis of the density", "program": "our DFT code", "known_error": "In our tests on over 100 crystals, our DFT code's and VASP's mean charges of an element differed by 0.01 e in the median, and by about 0.3 e at most, in perchlorates, where our DFT code's match a calculation with all the electrons."}, "notes": ["A Bader charge is not an oxidation state: in a salt it's usually smaller, and in an alloy it also counts how the atoms share the space.", "Our own script averages the atoms' charges, and gives any maximum of the density on a bond between two like atoms of a non-metal or metalloid to those atoms.", "Electrons between the atoms, as in an electride, count as an atom's unless the density has a maximum there.", "The values leave out spin–orbit coupling."], "values": {"mean_charges_e": {"Pd": -0.78, "Ta": 1.07, "In": 0.48}, "mean_basin_volumes_Å3": {"Pd": 17.9, "Ta": 14.8, "In": 16.3}}, "structure": {"cell": {"a": 2.941, "c": 7.741}, "sites": [["Pd", "2g", 0, 0, 0.2454], ["Ta", "1c", 0.5, 0.5, 0], ["In", "1d", 0.5, 0.5, 0.5]], "relaxed_in": "r²SCAN", "starting_structure": "a calculated one from the Alexandria database"}, "ground_state": {"method": "r²SCAN", "program": "our DFT code", "energy_above_hull_meV_per_atom": 105, "magnetic_order": "none"}, "run_times": {"this_property": ["Our DFT code, r²SCAN single point with Bader charges (4 atoms, 3,072 k-points): 17 s on 4 vCPUs (AMD EPYC)."]}}